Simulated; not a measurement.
{"formula": "Mg(HSeO3)2", "space_group": "P2_1/c", "property": "electric field gradients and quadrupole couplings", "method": {"name": "r²SCAN", "program": "dft", "known_error": "In our tests on 74 crystals, 83 quadrupole couplings of various elements lay typically 10% from the measured ones, and within 25% four times in five, though small ones can be far off."}, "notes": ["The gradients are for atoms at rest. Vzz is the tensor's principal value of largest size. A coupling is the size of eQVzz/h, for the isotope's tabulated quadrupole moment Q (Stone, IAEA, INDC(NDS)-0833, 2021). A site's number counts its element's sites in the structure's order.", "Our tests had no ²H. Where water or a CH₃, NH₃ or NH₄ group turns, a measured coupling is an average, and can be far smaller.", "The remaining notes are on the crystal's structure and ground state.", "The gap in r²SCAN is typically 20 to 30% too narrow, by our tests."], "caution": "Some of these results are doubtful; see the notes after them.", "values": {"sites": {"Mg": {"Vzz_1e21_V_per_m2": 0.93, "asymmetry": 0.65, "Vzz_axis": "at 84° to its shortest bond (to O)", "isotope": "25Mg", "quadrupole_coupling_size_MHz": 4.49, "highest_NQR_line_MHz": 1.26}, "H": {"Vzz_1e21_V_per_m2": 2.52, "asymmetry": 0.15, "isotope": "2H", "quadrupole_coupling_size_MHz": 0.174, "highest_NQR_line_MHz": 0.138}, "Se": {"Vzz_1e21_V_per_m2": -38.8, "asymmetry": 0.49}, "O1": {"Vzz_1e21_V_per_m2": 13.8, "asymmetry": 0.11, "isotope": "17O", "quadrupole_coupling_size_MHz": 8.55, "highest_NQR_line_MHz": 2.56}, "O2": {"Vzz_1e21_V_per_m2": 14.3, "asymmetry": 0.18, "isotope": "17O", "quadrupole_coupling_size_MHz": 8.86, "highest_NQR_line_MHz": 2.64}, "O3": {"Vzz_1e21_V_per_m2": -13.3, "asymmetry": 0.86, "isotope": "17O", "quadrupole_coupling_size_MHz": 8.25, "highest_NQR_line_MHz": 2.23}}}, "structure": {"cell": {"a": 5.575, "b": 5.259, "c": 10.552, "beta": 120.9}, "sites": [["Mg", "2a", 0, 0, 0], ["H", "4e", 0.2968, 0.0394, 0.5273], ["Se", "4e", 0.3226, 0.6824, 0.3348], ["O", "4e", 0.1745, 0.5753, 0.7202], ["O", "4e", 0.2572, 0.7527, 0.9714], ["O", "4e", 0.3141, 0.2165, 0.5677]], "relaxed_in": "r²SCAN", "starting_structure": "a calculated one from the Materials Project"}, "ground_state": {"method": "r²SCAN", "program": "dft", "energy_above_hull_meV_per_atom": 0, "magnetic_order": "none"}, "notes_on_the_results": {"notes": ["Where the asymmetry is near 1, Vzz's sign and axis say little."]}, "run_times": {"this_property": ["r²SCAN single point with electric field gradients (22 atoms, 150 k-points): 8 s on 16 vCPUs (AMD EPYC)."]}}